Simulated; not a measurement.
{"formula": "Nb2Ru3Ge2", "space_group": "R3m", "property": "band gap under pressure", "method": {"name": "r²SCAN, from cells of slightly less and more volume with the shape and atoms relaxed, at 0 K", "program": "dft", "known_error": "In our tests of r²SCAN on nine mostly stiff crystals without moments, the gap's dE/d ln V was on average 1.0 eV from the measured one and its dE/dP 7 meV per GPa, though a soft crystal's error per GPa can be many times that."}, "notes": ["The remaining notes are on the crystal's structure and ground state.", "In an intermetallic compound, boride, carbide or silicide of a transition metal, the gap in r²SCAN can be too wide as well as too narrow."], "caution": "Some of these results are doubtful; see the notes after them.", "values": {"gap_slope_with_pressure_meV_per_GPa": -3.4, "gap_slope_with_log_volume_eV": 0.76, "least_direct_gap_slope_with_log_volume_eV": 1.24, "hydrostatic_bulk_modulus_GPa": 224}, "structure": {"cell": {"a": 4.29, "c": 20.887}, "sites": [["Nb", "3a", 0, 0, 0], ["Nb", "3a", 0, 0, 0.4899], ["Ru", "3a", 0, 0, 0.1223], ["Ru", "3a", 0, 0, 0.6185], ["Ru", "3a", 0, 0, 0.8713], ["Ge", "3a", 0, 0, 0.2527], ["Ge", "3a", 0, 0, 0.7411]], "relaxed_in": "r²SCAN", "starting_structure": "a calculated one from the Open Quantum Materials Database"}, "ground_state": {"method": "r²SCAN", "program": "dft", "energy_above_hull_meV_per_atom": 0, "band_gap_eV": 0.27, "magnetic_order": "none"}, "notes_on_the_results": {"notes": ["With 1% less and more volume (steps of 0.01 in ln V), and the shape and atoms relaxed, the pressure changes by +2.29 and −2.18 GPa, which is a bulk modulus of 224 GPa. Each 1% of volume changes a by 0.32% and c by 0.36%.", "The r²SCAN gap changes by −8 meV when squeezed and by +7 meV when stretched, so dE/d ln V is 0.76 eV and dE/dP is −3.4 meV per GPa.", "The least direct gap changes by −13 meV when squeezed and by +12 meV when stretched, so its dE/d ln V is 1.24 eV and its dE/dP is −5.6 meV per GPa.", "A slope of under 1 eV in the volume is within the method's error, so even its sign is unsure."]}, "run_times": {"this_property": ["r²SCAN relaxation in a fixed cell, 5 runs (7 atoms, 392 k-points): from 14 s (1 step) to 59 s (6 steps) on 4 vCPUs (AMD EPYC), summing to 2.9 min.", "r²SCAN single point with band energies, 3 runs (7 atoms, bands at 150 k-points): from 20 s to 22 s (both of those: 196 k-points) on 4 vCPUs (AMD EPYC), summing to 63 s.", "Together these used 16 vCPU-minutes."]}}